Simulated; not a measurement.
{"formula": "(H3O)Fe(H5O2)F5·2H2O", "space_group": "Pc", "property": "band gap", "method": {"name": "HSE06, without phonons or spin–orbit coupling", "program": "dft", "known_error": "In our tests on 44 magnetic insulators of 3d metals, HSE06 missed the measured gap, mostly an edge of absorption, by 0.7 eV on average, and was usually too wide."}, "notes": ["Whether the gap is direct is judged in the zone of the magnetic cell, which is twice as large as the crystal's primitive cell and folds its bands.", "Excitations within a partly filled d shell can absorb light far below this gap.", "The remaining notes are on the crystal's structure and ground state.", "r²SCAN+U+rVV10 can choose the wrong magnetic order, or give one to a crystal that really has none."], "structure": {"cell": {"a": 7.83, "b": 3.887, "c": 13.492, "beta": 108.09}, "sites": [["Fe", "2a", -0.001, 0.0083, -0.0007], ["O", "2a", 0.1473, 0.3892, 0.7829], ["O", "2a", 0.4646, 0.3211, 0.1681], ["O", "2a", 0.4979, 0.3604, 0.5058], ["O", "2a", 0.5261, 0.3165, 0.8249], ["O", "2a", 0.8448, 0.3999, 0.2152], ["H", "2a", 0.1684, 0.2315, 0.7302], ["H", "2a", 0.1676, 0.2521, 0.8478], ["H", "2a", 0.3439, 0.2098, 0.153], ["H", "2a", 0.3937, 0.2063, 0.481], ["H", "2a", 0.4758, 0.4514, 0.1051], ["H", "2a", 0.4925, 0.4792, 0.2371], ["H", "2a", 0.5166, 0.4318, 0.8877], ["H", "2a", 0.6056, 0.2143, 0.5255], ["H", "2a", 0.6459, 0.2107, 0.8427], ["H", "2a", 0.8284, 0.2588, 0.1517], ["H", "2a", 0.8293, 0.2405, 0.269], ["H", "2a", 0.9983, 0.4899, 0.7496], ["F", "2a", 0.0021, 0.4889, 0.5014], ["F", "2a", 0.1698, 0.0164, 0.1387], ["F", "2a", 0.2029, 0.0231, 0.9473], ["F", "2a", 0.799, 0.0167, 0.0534], ["F", "2a", 0.8362, 0.0145, 0.8605]], "relaxed_in": "r²SCAN+U+rVV10 (U = 2.5 eV on Fe)", "starting_structure": "a guess, made by putting other elements into another crystal's structure, and relaxing or resizing it with learned potentials"}, "values": {"band_gap_eV": 5.19, "gap_type": "indirect, but nearly direct", "least_direct_gap_eV": 5.21, "sizes_of_the_largest_moments_within_atomic_spheres_μB": {"Fe": 4.1}}, "ground_state": {"method": "r²SCAN+U+rVV10", "program": "dft", "energy_above_hull_meV_per_atom": 0, "band_gap_eV": 3.86, "magnetic_order": "antiferromagnetic"}, "run_times": {"this_property": ["HSE06 single point with band energies (92 atoms, 15 k-points, bands at 6 k-points, spin-polarised): 3.8 min on 32 vCPUs (Intel Xeon)."]}}